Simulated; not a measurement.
{"formula": "Co3Ge2Si", "space_group": "P1", "property": "relaxed structure and formation energy", "method": {"name": "r²SCAN", "program": "dft", "known_error": "On alloys and other crystals with few anions or none in our tests, it missed measured formation enthalpies by 0.05 eV per atom and volumes by 1.5% on average. Its competing phases and elements may have used any of our builds. Put on one zero, their energies agreed within 0.13 meV per atom in nine of ten, but about one magnetic run in fifty ended in another state."}, "notes": ["A learned potential took the relaxation's first steps, and DFT finished it. No distortion of lower symmetry was looked for, except any that an order of spins or orbitals brings, so the crystal may be unstable against one.", "The hull is built from a list of measured and predicted phases of these elements, in the same method. Most of those were relaxed by a learned potential and then loosely by DFT, which in a few left the potential's cell as it was.", "In our tests the cohesive energies of 22 transition metals missed by 0.4 eV per atom on average, and a compound carries its elements' errors in proportion.", "The states at the Fermi level are averaged over about 0.1 eV.", "A label such as Co1 counts that element's sites, in the structure's order.", "Our list of phases has no other structure of this formula, so none was compared.", "The relaxed crystal is itself among the listed phases, one from the Materials Project.", "r²SCAN puts the magnetic metals Cr, Fe and Co too low in energy beside many of their compounds, so one that has been made can seem unstable, most of all where that element is among its competing phases. In our tests, the formation energies of CoSb, Co₂P, Zr₂Co, HfCo₂, FeGe, FeSi and Cr₃Si lay about 0.1 to 0.2 eV per atom above measured ones, but those of Pt's alloys with Cr or Fe (CrPt₃, FePt, FePt₃ and Fe₃Pt) lay about as far below."], "structure": {"cell": {"a": 4.512, "b": 4.517, "c": 13.544, "alpha": 90.41, "beta": 90.2, "gamma": 90.21}, "sites": [["Co", "1a", 0, 0, 0], ["Co", "1a", 0.0009, 0.0015, 0.6627], ["Co", "1a", 0.2785, 0.5075, 0.0699], ["Co", "1a", 0.2855, 0.5025, 0.3997], ["Co", "1a", 0.283, 0.504, 0.7352], ["Co", "1a", 0.4968, 0.7867, 0.9035], ["Co", "1a", 0.499, 0.7852, 0.5683], ["Co", "1a", 0.5016, 0.7868, 0.2318], ["Co", "1a", 0.7739, 0.2745, 0.4909], ["Co", "1a", 0.7726, 0.2762, 0.8271], ["Co", "1a", 0.7797, 0.2755, 0.1604], ["Co", "1a", 1.0015, 0.9949, 0.3258], ["Ge", "1a", 0.2975, 0.2973, 0.2268], ["Ge", "1a", 0.2973, 0.2974, 0.8962], ["Ge", "1a", 0.2996, 0.2967, 0.5605], ["Ge", "1a", 0.7935, 0.4849, 0.0036], ["Ge", "1a", 0.7949, 0.4821, 0.6683], ["Ge", "1a", 0.7978, 0.4816, 0.3322], ["Ge", "1a", 0.9796, 0.8005, 0.4989], ["Ge", "1a", 0.9782, 0.8025, 0.8347], ["Si", "1a", 0.4794, 0.9794, 0.3924], ["Si", "1a", 0.4776, 0.9814, 0.728], ["Si", "1a", 0.4793, 0.978, 0.0639], ["Si", "1a", 0.9801, 0.8046, 0.166]], "relaxed_in": "r²SCAN", "before_relaxation": {"source": "a calculated one from the Materials Project", "space_group": "P1", "cell": {"a": 4.574, "b": 4.575, "c": 13.686, "alpha": 90.48, "beta": 90.24, "gamma": 90.26}, "sites": [["Co", "1a", 0, 0, 0], ["Co", "1a", 0.0001, 0.0016, 0.6634], ["Co", "1a", 0.2758, 0.5118, 0.0707], ["Co", "1a", 0.2835, 0.5046, 0.4008], ["Co", "1a", 0.2828, 0.5049, 0.7351], ["Co", "1a", 0.496, 0.7868, 0.9035], ["Co", "1a", 0.4968, 0.7874, 0.5691], ["Co", "1a", 0.5004, 0.7878, 0.2328], ["Co", "1a", 0.7703, 0.2742, 0.4913], ["Co", "1a", 0.7703, 0.2745, 0.8263], ["Co", "1a", 0.7761, 0.2719, 0.1597], ["Co", "1a", 0.9997, 0.9962, 0.3263], ["Ge", "1a", 0.2952, 0.2981, 0.2271], ["Ge", "1a", 0.2961, 0.2971, 0.8961], ["Ge", "1a", 0.2973, 0.298, 0.5613], ["Ge", "1a", 0.7924, 0.4845, 0.0034], ["Ge", "1a", 0.7933, 0.4819, 0.6682], ["Ge", "1a", 0.7951, 0.4821, 0.3329], ["Ge", "1a", 0.9769, 0.8017, 0.4996], ["Ge", "1a", 0.9769, 0.8023, 0.8345], ["Si", "1a", 0.4756, 0.9802, 0.3933], ["Si", "1a", 0.476, 0.9808, 0.7281], ["Si", "1a", 0.4771, 0.9775, 0.0638], ["Si", "1a", 0.9768, 0.8052, 0.1664]]}}, "values": {"formation_energy_eV_per_atom": -0.15, "energy_above_hull_meV_per_atom": 79, "cohesive_energy_eV_per_atom": 4.58, "band_gap_eV": 0.0, "states_at_fermi_level_per_eV_per_atom": 0.2, "unenhanced_sommerfeld_coefficient_mJ_per_K2_per_mol_of_atoms": 0.47, "density_g_per_cm3": 8.42, "volume_Å3_per_atom": 11.5, "magnetic_order": "none", "dimensions_of_bonding": 3, "is_polar": true, "nearest_neighbours_Å": {"Co–Si": 2.3, "Co–Ge": 2.33}, "neighbours": {"Co1 and Co12": "3 Si at 2.32 to 2.53 Å, 4 Ge at 2.34 to 2.51 Å and 6 Co at 2.69 to 2.85 Å", "Co2, Co4, Co5, Co6 and Co7": "2 Si at 2.32 to 2.55 Å, 5 Ge at 2.35 to 2.54 Å and 6 Co at 2.73 to 2.83 Å", "Co3 and Co11": "3 Si at 2.30 to 2.56 Å, 4 Ge at 2.33 to 2.53 Å and 6 Co at 2.69 to 2.80 Å", "Co8": "4 Si (2 at 2.34, 1 at 2.44 and 1 at 2.52 Å), 3 Ge (1 at 2.36, 1 at 2.39 and 1 at 2.49 Å) and 6 Co at 2.71 to 2.80 Å", "Co9 and Co10": "1 Si at 2.30 Å, 6 Ge at 2.34 to 2.57 Å and 6 Co at 2.73 to 2.85 Å", "Ge1": "7 Co at 2.34 to 2.51 Å, 4 Si (2 at 2.76, 1 at 2.79 and 1 at 2.83 Å) and 2 Ge at 2.79 and 2.80 Å", "Ge2, Ge3, Ge5, Ge7 and Ge8": "7 Co at 2.34 to 2.57 Å, 4 Ge at 2.78 to 2.84 Å and 2 Si at 2.79 to 2.82 Å", "Ge4 and Ge6": "7 Co at 2.33 to 2.56 Å, 3 Si at 2.75 to 2.82 Å and 3 Ge at 2.79 to 2.83 Å", "Si1 and Si2": "7 Co at 2.30 to 2.55 Å and 6 Ge at 2.79 to 2.81 Å", "Si3 and Si4": "7 Co at 2.30 to 2.56 Å, 4 Ge at 2.75 to 2.83 Å and 2 Si at 2.76 Å"}, "lowest_mixture_of_other_formulas": [{"formula": "CoGe", "space_group": "Pnma", "share_of_atoms": 0.667, "formation_energy_eV_per_atom": -0.104, "structure_is_by_analogy": true}, {"formula": "CoSi", "space_group": "P2_13", "share_of_atoms": 0.333, "formation_energy_eV_per_atom": -0.479, "structure_is_from": "the Materials Project"}], "energy_above_that_mixture_meV_per_atom": 79}, "notes_on_the_results": {"notes": ["The formation energy is relative to ferromagnetic fcc Co (lower in r²SCAN than its usual form), diamond Ge and diamond Si.", "No lower state came from starting with parallel or opposed spins."]}, "run_times": {"relaxation_and_ground_state": ["The learned potential PET-OMat, first guess at the structure, which DFT may not use (24 atoms): 10 s on 4 vCPUs (Intel Xeon).", "r²SCAN single point, 24 runs: from 27 s (24 atoms, 144 k-points, light settings) to 3.8 min (48 atoms, 72 k-points, spin-polarised, light settings) on 16 vCPUs (AMD EPYC), summing to 34 min.", "r²SCAN relaxation (24 atoms, 128 k-points, 6 steps): 69 s on 16 vCPUs (AMD EPYC).", "r²SCAN single point with band energies (24 atoms, 144 k-points, bands at 418 k-points): 2.0 min on 16 vCPUs (AMD EPYC).", "Together these used 10 vCPU-hours."]}}